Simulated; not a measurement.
{"material": "Si₀.₄₀₆₂₅Ge₀.₅₉₃₇₅/Si on Si₀.₅Ge₀.₅(001)", "family": "junctions of silicon, germanium and tin", "design": {"substrate": "Si0.5Ge0.5", "face": "001", "first": "Si0.40625Ge0.59375", "second": "Si"}, "junction": "Si₀.₄₀₆₂₅Ge₀.₅₉₃₇₅/Si on Si₀.₅Ge₀.₅(001)", "substrate": "Si0.5Ge0.5", "face": "001", "method": "VASP. Each layer is strained to the substrate's lattice and relaxed in r²SCAN+rVV10. Its band edges are HSE06's, plus the shift that spin–orbit coupling gives the valence edge in r²SCAN. A superlattice of the two, relaxed in r²SCAN, lines them up. An alloy's conduction edge is the centre of its lowest unfolded valley. Its valence edge comes from the centre of its cell's three top levels, split again by the standard three-band formula, with its parents' calculated splitting under this strain and the cell's own strength of spin–orbit coupling.", "check_against_measurements": {"summary": "Against 19 measured junctions on (001), the barrier for holes missed by 0.10 eV on average, which passed narrowly. Most were measured by only one laboratory each, 17 have pure silicon as one side, and only three differ in tin, by up to 10%. The four barriers for electrons all join silicon to alloys with at most 35% germanium, so those in germanium-rich or tin alloys are unchecked, as are junctions of germanium with its tin alloys, the (110) face and the gaps.", "properties": {"barrier for holes": {"bar": "met", "least_change_taken_as_resolved": "0.2 eV"}, "barrier for electrons": {"bar": "missed, with only four measured junctions against the six needed, though those were 0.05 eV off on average", "least_change_taken_as_resolved": "0.2 eV"}}}, "limits": "The atoms are at rest and the interfaces abrupt. Each layer is taken as coherent and uniform, whether or not it could be grown so. This method's gaps are mostly too small, by up to about 0.3 eV in cubic III–V compounds, 0.5 in cubic II–VI ones and 0.9 in ZnO, so it can close a narrow gap that is really open. Against the centre of the top levels in cells of 256 atoms, in r²SCAN without spin–orbit coupling, an alloy's valence edge was mostly within 0.04 eV, but up to 0.12 too low in alloys of very unlike anions, whose highest, partly localised level lay up to 0.18 above it. The small cell also mixes the valleys, so the conduction edge can lie 0.3 eV above the cell's lowest level, and is then uncertain by about 0.1.", "definition": "A barrier is the step in energy that a carrier meets in passing from the first layer into the second, as the mean of the superlattice's two interfaces. For electrons it is the second layer's conduction edge less the first's, and for holes the first layer's valence edge less the second's.", "barriers_eV": {"HSE06": {"electrons": -0.524, "holes": 0.297}, "HSE06 with spin–orbit coupling": {"electrons": -0.524, "holes": 0.361}}, "alignment_as_calculated": "of type II, with electrons in the second layer and holes in the first, whose edges lie 0.43 eV apart", "first_layer": {"material": "Si0.40625Ge0.59375", "cell": "one special quasirandom structure of 32 atoms", "unstrained_a_by_Vegards_law_A": 5.561, "mean_strain_in_plane_percent": -0.36, "strain_along_growth_axis_percent": 0.03, "mean_tensile_stress_in_plane_GPa": -0.4, "mean_bond_lengths_A": {"Ge–Ge": 2.436, "Si–Ge": 2.393, "Si–Si": 2.361}, "band_gap_eV": {"HSE06": 1.021, "HSE06 with spin–orbit coupling": 0.955}, "HSE06_valleys_above_conduction_edge_eV": {"Δ": [0.0, 0.0, 0.0], "X": [0.13, 0.1, 0.1], "L": [0.31, 0.32, 0.33, 0.32], "Γ": [1.22]}, "splitting_of_top_two_valence_bands_from_its_parents_under_this_strain_eV": 0.032, "small_cells_own_highest_level_above_the_valence_edge_eV": 0.003, "structure_before_relaxing": {"cell_A": [[7.836, 0.0, 0.0], [0.0, 7.836, 0.0], [0.0, 0.0, 11.16]], "symbols": ["Si", "Si", "Ge", "Ge", "Ge", "Si", "Si", "Ge", "Ge", "Ge", "Ge", "Ge", "Ge", "Si", "Ge", "Ge", "Si", "Ge", "Si", "Ge", "Ge", "Si", "Ge", "Si", "Si", "Ge", "Ge", "Si", "Ge", "Ge", "Si", "Si"], "positions_A": [[0.0, 0.0, 0.697], [1.959, 0.0, 2.092], [1.959, 1.959, 3.487], [0.0, 1.959, 4.882], [0.0, 0.0, 6.277], [1.959, 0.0, 7.672], [1.959, 1.959, 9.067], [0.0, 1.959, 10.462], [0.0, 3.918, 0.697], [1.959, 3.918, 2.092], [1.959, 5.877, 3.487], [0.0, 5.877, 4.882], [0.0, 3.918, 6.277], [1.959, 3.918, 7.672], [1.959, 5.877, 9.067], [0.0, 5.877, 10.462], [3.918, 0.0, 0.697], [5.877, 0.0, 2.092], [5.877, 1.959, 3.487], [3.918, 1.959, 4.882], [3.918, 0.0, 6.277], [5.877, 0.0, 7.672], [5.877, 1.959, 9.067], [3.918, 1.959, 10.462], [3.918, 3.918, 0.697], [5.877, 3.918, 2.092], [5.877, 5.877, 3.487], [3.918, 5.877, 4.882], [3.918, 3.918, 6.277], [5.877, 3.918, 7.672], [5.877, 5.877, 9.067], [3.918, 5.877, 10.462]]}, "structure_after_relaxing": {"cell_A": [[7.836, 0.0, 0.0], [0.0, 7.836, 0.0], [0.0, 0.0, 11.125]], "symbols": ["Si", "Si", "Ge", "Ge", "Ge", "Si", "Si", "Ge", "Ge", "Ge", "Ge", "Ge", "Ge", "Si", "Ge", "Ge", "Si", "Ge", "Si", "Ge", "Ge", "Si", "Ge", "Si", "Si", "Ge", "Ge", "Si", "Ge", "Ge", "Si", "Si"], "positions_A": [[0.025, -0.0, 0.709], [1.971, -0.007, 2.03], [1.966, 1.925, 3.436], [-0.023, 1.95, 4.852], [-0.004, 0.004, 6.321], [1.975, 0.024, 7.676], [1.995, 1.955, 9.03], [0.035, 1.925, 10.417], [-0.005, 3.919, 0.684], [1.997, 3.927, 2.052], [1.994, 5.914, 3.459], [0.013, 5.885, 4.876], [0.027, 3.913, 6.292], [1.972, 3.893, 7.68], [1.989, 5.88, 9.034], [-0.023, 5.912, 10.423], [3.894, 0.004, 0.662], [5.867, 0.026, 2.053], [5.869, 1.953, 3.464], [3.94, 1.946, 4.856], [3.92, -0.024, 6.286], [5.86, -0.028, 7.682], [5.843, 1.926, 9.057], [3.887, 1.952, 10.439], [3.921, 3.915, 0.636], [5.837, 3.891, 2.076], [5.845, 5.882, 3.488], [3.907, 5.889, 4.878], [3.891, 3.939, 6.256], [5.865, 3.948, 7.687], [5.846, 5.911, 9.063], [3.937, 5.886, 10.444]]}}, "second_layer": {"material": "Si", "cell": "four atoms", "unstrained_a_by_Vegards_law_A": 5.432, "mean_strain_in_plane_percent": 2.01, "strain_along_growth_axis_percent": -1.54, "mean_tensile_stress_in_plane_GPa": 3.5, "mean_bond_lengths_A": {"Si–Si": 2.372}, "band_gap_eV": {"HSE06": 0.794, "HSE06 with spin–orbit coupling": 0.793}, "HSE06_valleys_above_conduction_edge_eV": {"Δ": [0.33, 0.33, -0.0], "X": [0.47, 0.47, 0.18], "L": [1.13, 1.13, 1.13, 1.13], "Γ": [2.26]}, "r2SCAN_splitting_of_top_two_valence_bands_eV": 0.239, "structure_before_relaxing": {"cell_A": [[3.918, 0.0, 0.0], [0.0, 3.918, 0.0], [0.0, 0.0, 5.332]], "symbols": ["Si", "Si", "Si", "Si"], "positions_A": [[0.0, 0.0, 0.666], [1.959, 0.0, 1.999], [1.959, 1.959, 3.332], [0.0, 1.959, 4.665]]}, "structure_after_relaxing": {"cell_A": [[3.918, 0.0, 0.0], [0.0, 3.918, 0.0], [0.0, 0.0, 5.348]], "symbols": ["Si", "Si", "Si", "Si"], "positions_A": [[-0.0, 0.0, 0.669], [1.959, -0.0, 2.006], [1.959, 1.959, 3.343], [0.0, 1.959, 4.68]]}}, "superlattice_before_relaxing": {"cell_A": [[7.836, 0.0, 0.0], [0.0, 7.836, 0.0], [0.0, 0.0, 32.732]], "symbols": ["Si", "Si", "Ge", "Ge", "Ge", "Si", "Si", "Ge", "Ge", "Ge", "Ge", "Ge", "Ge", "Si", "Ge", "Ge", "Si", "Ge", "Si", "Ge", "Ge", "Si", "Ge", "Si", "Si", "Ge", "Ge", "Si", "Ge", "Ge", "Si", "Si", "Si", "Si", "Ge", "Ge", "Ge", "Ge", "Ge", "Ge", "Si", "Ge", "Si", "Ge", "Si", "Ge", "Ge", "Si", "Si", "Si", "Si", "Si", "Si", "Si", "Si", "Si", "Si", "Si", "Si", "Si", "Si", "Si", "Si", "Si", "Si", "Si", "Si", "Si", "Si", "Si", "Si", "Si", "Si", "Si", "Si", "Si", "Si", "Si", "Si", "Si", "Si", "Si", "Si", "Si", "Si", "Si", "Si", "Si", "Si", "Si", "Si", "Si", "Si", "Si", "Si", "Si"], "positions_A": [[0.025, 7.836, 0.709], [1.971, 7.829, 2.03], [1.966, 1.925, 3.436], [7.813, 1.95, 4.852], [7.832, 0.004, 6.321], [1.975, 0.024, 7.676], [1.995, 1.955, 9.03], [0.035, 1.925, 10.417], [7.831, 3.919, 0.684], [1.997, 3.927, 2.052], [1.994, 5.914, 3.459], [0.013, 5.885, 4.876], [0.027, 3.913, 6.292], [1.972, 3.893, 7.68], [1.989, 5.88, 9.034], [7.813, 5.912, 10.423], [3.894, 0.004, 0.662], [5.867, 0.026, 2.053], [5.869, 1.953, 3.464], [3.94, 1.946, 4.856], [3.92, 7.812, 6.286], [5.86, 7.809, 7.682], [5.843, 1.926, 9.057], [3.887, 1.952, 10.439], [3.921, 3.915, 0.636], [5.837, 3.891, 2.076], [5.845, 5.882, 3.488], [3.907, 5.889, 4.878], [3.891, 3.939, 6.256], [5.865, 3.948, 7.687], [5.846, 5.911, 9.063], [3.937, 5.886, 10.444], [0.025, 7.836, 11.834], [1.971, 7.829, 13.155], [1.966, 1.925, 14.561], [7.813, 1.95, 15.976], [7.831, 3.919, 11.808], [1.997, 3.927, 13.177], [1.994, 5.914, 14.584], [0.013, 5.885, 16.001], [3.894, 0.004, 11.787], [5.867, 0.026, 13.178], [5.869, 1.953, 14.589], [3.94, 1.946, 15.981], [3.921, 3.915, 11.761], [5.837, 3.891, 13.2], [5.845, 5.882, 14.613], [3.907, 5.889, 16.003], [0.0, 0.0, 17.356], [1.959, 0.0, 18.693], [1.959, 1.959, 20.03], [0.0, 1.959, 21.367], [0.0, 0.0, 22.704], [1.959, 0.0, 24.041], [1.959, 1.959, 25.378], [0.0, 1.959, 26.716], [0.0, 0.0, 28.053], [1.959, 0.0, 29.39], [1.959, 1.959, 30.727], [0.0, 1.959, 32.064], [0.0, 3.918, 17.356], [1.959, 3.918, 18.693], [1.959, 5.877, 20.03], [0.0, 5.877, 21.367], [0.0, 3.918, 22.704], [1.959, 3.918, 24.041], [1.959, 5.877, 25.378], [0.0, 5.877, 26.716], [0.0, 3.918, 28.053], [1.959, 3.918, 29.39], [1.959, 5.877, 30.727], [0.0, 5.877, 32.064], [3.918, 0.0, 17.356], [5.877, 0.0, 18.693], [5.877, 1.959, 20.03], [3.918, 1.959, 21.367], [3.918, 0.0, 22.704], [5.877, 0.0, 24.041], [5.877, 1.959, 25.378], [3.918, 1.959, 26.716], [3.918, 0.0, 28.053], [5.877, 0.0, 29.39], [5.877, 1.959, 30.727], [3.918, 1.959, 32.064], [3.918, 3.918, 17.356], [5.877, 3.918, 18.693], [5.877, 5.877, 20.03], [3.918, 5.877, 21.367], [3.918, 3.918, 22.704], [5.877, 3.918, 24.041], [5.877, 5.877, 25.378], [3.918, 5.877, 26.716], [3.918, 3.918, 28.053], [5.877, 3.918, 29.39], [5.877, 5.877, 30.727], [3.918, 5.877, 32.064]]}, "superlattice_after_relaxing": {"cell_A": [[7.836, 0.0, 0.0], [0.0, 7.836, 0.0], [0.0, 0.0, 32.732]], "symbols": ["Si", "Si", "Ge", "Ge", "Ge", "Si", "Si", "Ge", "Ge", "Ge", "Ge", "Ge", "Ge", "Si", "Ge", "Ge", "Si", "Ge", "Si", "Ge", "Ge", "Si", "Ge", "Si", "Si", "Ge", "Ge", "Si", "Ge", "Ge", "Si", "Si", "Si", "Si", "Ge", "Ge", "Ge", "Ge", "Ge", "Ge", "Si", "Ge", "Si", "Ge", "Si", "Ge", "Ge", "Si", "Si", "Si", "Si", "Si", "Si", "Si", "Si", "Si", "Si", "Si", "Si", "Si", "Si", "Si", "Si", "Si", "Si", "Si", "Si", "Si", "Si", "Si", "Si", "Si", "Si", "Si", "Si", "Si", "Si", "Si", "Si", "Si", "Si", "Si", "Si", "Si", "Si", "Si", "Si", "Si", "Si", "Si", "Si", "Si", "Si", "Si", "Si", "Si"], "positions_A": [[0.018, 7.834, 0.678], [1.962, 7.834, 2.017], [1.962, 1.922, 3.435], [7.812, 1.949, 4.854], [7.833, 0.004, 6.324], [1.976, 0.025, 7.676], [1.995, 1.954, 9.029], [0.036, 1.924, 10.419], [7.83, 3.92, 0.66], [1.989, 3.921, 2.051], [1.991, 5.916, 3.45], [0.015, 5.886, 4.877], [0.029, 3.913, 6.293], [1.973, 3.892, 7.68], [1.989, 5.881, 9.034], [7.814, 5.914, 10.425], [3.9, 0.004, 0.671], [5.875, 0.02, 2.052], [5.873, 1.952, 3.459], [3.941, 1.946, 4.851], [3.92, 7.812, 6.283], [5.859, 7.808, 7.682], [5.842, 1.925, 9.058], [3.885, 1.951, 10.44], [3.922, 3.914, 0.652], [5.845, 3.897, 2.077], [5.848, 5.882, 3.493], [3.904, 5.889, 4.874], [3.89, 3.94, 6.253], [5.865, 3.949, 7.687], [5.846, 5.912, 9.064], [3.937, 5.887, 10.444], [0.027, 7.837, 11.838], [1.973, 7.828, 13.164], [1.97, 1.931, 14.562], [7.814, 1.955, 15.978], [7.831, 3.919, 11.81], [1.999, 3.929, 13.176], [1.999, 5.909, 14.594], [0.004, 5.881, 16.002], [3.892, 0.004, 11.789], [5.864, 0.028, 13.177], [5.865, 1.953, 14.591], [3.939, 1.948, 15.999], [3.921, 3.916, 11.76], [5.834, 3.89, 13.201], [5.84, 5.883, 14.608], [3.917, 5.888, 16.021], [-0.004, 0.004, 17.378], [1.96, 0.002, 18.701], [1.961, 1.96, 20.035], [-0.0, 1.96, 21.368], [0.0, 0.001, 22.705], [1.959, 0.0, 24.042], [1.959, 1.96, 25.378], [0.0, 1.96, 26.714], [0.001, -0.001, 28.047], [1.962, -0.002, 29.38], [1.96, 1.955, 30.715], [0.004, 1.932, 32.047], [0.001, 3.914, 17.368], [1.962, 3.916, 18.695], [1.958, 5.876, 20.032], [0.001, 5.876, 21.372], [0.001, 3.917, 22.706], [1.959, 3.918, 24.042], [1.959, 5.876, 25.377], [-0.0, 5.876, 26.713], [-0.001, 3.918, 28.052], [1.959, 3.919, 29.387], [1.962, 5.88, 30.722], [-0.002, 5.904, 32.046], [3.922, -0.02, 17.375], [5.876, -0.004, 18.709], [5.875, 1.962, 20.033], [3.919, 1.96, 21.371], [3.918, -0.0, 22.706], [5.878, -0.0, 24.041], [5.878, 1.959, 25.377], [3.918, 1.961, 26.712], [3.918, -0.0, 28.042], [5.875, 0.0, 29.376], [5.877, 1.95, 30.721], [3.915, 1.954, 32.057], [3.917, 3.937, 17.356], [5.874, 3.922, 18.694], [5.878, 5.874, 20.04], [3.917, 5.876, 21.37], [3.918, 3.918, 22.707], [5.878, 3.918, 24.041], [5.878, 5.877, 25.377], [3.919, 5.875, 26.712], [3.919, 3.918, 28.052], [5.878, 3.918, 29.393], [5.874, 5.886, 30.719], [3.921, 5.881, 32.064]]}, "run_times": ["r²SCAN+rVV10 relaxation of a strained layer in VASP, 2 runs (4 to 32 atoms): 91 to 1,641 s each on 16 vCPUs (AMD EPYC, Intel Xeon).", "r²SCAN and HSE06 levels of a strained layer in VASP, 2 runs (4 to 32 atoms): 33 to 2,499 s each on 16 vCPUs (AMD EPYC).", "r²SCAN levels of a strained layer, without and with spin–orbit coupling, in VASP, 2 runs (4 to 32 atoms): 32 to 800 s each on 16 vCPUs (AMD EPYC).", "r²SCAN relaxation of the superlattice in VASP (96 atoms): 281 s on 60 vCPUs (Intel Xeon)."]}